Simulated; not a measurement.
{"formula": "SiC", "space_group": "P6_3mc", "property": "point defect", "of": {"defect": "B on Si's site", "site": ["Si", "2b", "1/3", "2/3", 0.1668]}, "method": {"name": "r²SCAN supercell at one k-point, searched from several starting structures in PBEsol, corrected for its size, and set against HSE06's band edges, with the energies of the states that are stable or nearly so from a larger supercell of 228 atoms", "program": "VASP 6.6.1, with our DFT code for the band edges and the permittivity, and pydefect 0.10.1 for the correction", "known_error": "Twenty-four acceptors' levels were 0.26 eV from measured ones on average, and mostly too deep, and localised holes were up to 0.8 eV too deep; formation energies were 0.5 eV off for Schottky and Frenkel pairs, nearly all in halides, and a like calculation of neutral oxygen vacancies was 0.8 eV off; those tests had no larger supercell, with which 21 acceptors' error fell from 0.22 to 0.16 eV."}, "notes": ["The remaining notes are on the crystal's structure and ground state.", "The gap in r²SCAN is typically 20 to 30% too narrow, by our tests."], "caution": "Some of these results are doubtful; see the notes after them.", "structure": {"cell": {"a": 3.078, "c": 15.106}, "sites": [["Si", "2a", 0, 0, 0], ["Si", "2b", "1/3", "2/3", 0.1668], ["Si", "2b", "1/3", "2/3", 0.8333], ["C", "2a", 0, 0, 0.3746], ["C", "2b", "1/3", "2/3", 0.0418], ["C", "2b", "1/3", "2/3", 0.7083]], "relaxed_in": "r²SCAN", "starting_structure": "a measured one from the Crystallography Open Database"}, "values": {"host_band_gap_eV": 2.92, "stable_charges": [0, -1], "further_charges_may_be_stable": true, "transition_levels": [{"charges": "0/-1", "above_valence_band_eV": 0.42, "below_conduction_band_eV": 2.5, "kind": "hole localised at the defect"}], "formation_energy_with_fermi_level_at_valence_band_top_eV": {"0": 2.56, "-1": 2.98}, "formation_energy_with_fermi_level_in_mid_gap_eV": 1.52, "growth_for_these_energies": {"favours_the_defect": "most", "chemical_potentials_from_elements_at_0_K_eV": {"B": -0.16, "Si": -0.6}, "in_equilibrium_with": ["elemental C", "solid B₄C from the Materials Project"]}, "unpaired_electrons": {"0": 1, "-1": 0}}, "measured": ["Measured on SiC (6H, P63mc): defect level above the valence band 0.698 eV (for B, acceptor).", "Measured on SiC (6H, P63mc): defect level above the valence band 0.73 eV (for B, deep boron acceptor, optical ionisation energy).", "Measured on SiC (6H, P63mc): defect level above the valence band 300 meV (for B, acceptor).", "Measured on SiC (6H, P63mc): defect level above the valence band 698 meV (for B, acceptor, hexagonal site, photoluminescence).", "Measured on SiC (6H, P63mc): defect level above the valence band 0.73 eV (for B, acceptor, optical ionisation energy)."], "ground_state": {"method": "r²SCAN", "program": "our DFT code", "energy_above_hull_meV_per_atom": 0, "magnetic_order": "none"}, "notes_on_the_results": {"notes": ["Charges from +1 to −1 were calculated, in a supercell of 108 atoms whose images lie 9.2 Å apart. There, at one mean-value k-point, away from Γ, VASP relaxed 25 defect structures with PBEsol, and then, with r²SCAN, the best at each charge that the defect held. A relaxation stops, often at its first step in the second functional, once it is predicted to gain under 4 meV more in the first or 8 meV in the second, and that gain is counted. One that runs out of steps may have up to 50 meV left. The size correction (after Kumagai and Oba) uses a static permittivity of 9.8 to 10.2 by axis. Each of three sites of Si had its own search through the charges. The numbers here are for the site Si2, on which the defect costs least in r²SCAN, to within 0.05 eV, at a charge of 0.", "Aligned by the mean electrostatic potential, HSE06's valence-band top lies 0.49 eV below r²SCAN's, and its conduction-band bottom 0.03 eV above r²SCAN's, whose gap is 2.40 eV with the supercell's settings. Unless it is said below, a deep level stays put while those edges move, so its depth changes by that edge's shift.", "With r²SCAN, VASP also relaxed the states that are stable or nearly so in a larger supercell, of 228 atoms whose images lie 13.4 Å apart, and corrected them likewise. That changed their energies by −0.03 eV at 0, +0.14 eV at 0 with the hole trapped and −0.03 eV at −1. The results include those changes, while the structures, the relaxation that follows a capture and any other state's energy are the first cell's. Counting from the valence-band top, the first cell alone gave (0/−1) at 0.59 eV. A still larger cell might move (0/−1) by up to as much again, either way.", "At the level (0/−1) the hole is localised on a single C (one with 1 B and 3 Si neighbours). Its energy is taken from the orbital that it empties, in the distorted cell with that orbital filled, since r²SCAN would spread it out, and moves with the valence-band top from r²SCAN to HSE06. It isn't known whether the defect can turn positive, since no starting structure put a second hole into the first one's distortion.", "At a charge of −1, it has 4 C at 1.77 Å, where Si had 4 C at 1.89 Å. At a charge of 0 the defect has the localised hole. 28% of its orbital is on one C, with 23% in all on three more C and 7% on one B nearby. The first C's bond to B, of 1.76 Å, lengthens by 0.29 Å, and its 3 bonds to Si, of 1.89 Å, hardly change.", "The following capture's numbers are only for information, and aren't settled, since the carrier is loosely trapped, and in GaN such a one's emission came out 0.8 eV too low. At a charge of 0 the defect can capture an electron from the conduction-band bottom, which frees 2.50 eV. The atoms then move, by 0.9 amu^½ Å in mass-weighted distance, and give 0.54 eV to phonons, so the emission peaks at 1.96 eV. Of that relaxation, 0.09 eV is the correction for the cell's size, mostly for the ions' polarisation beyond it. The motion and its forces are only those within the cell. By the forces that set off that motion, the phonons' mean energy is 78 meV, and so the Huang–Rhys factor is 6.8. That makes the band 0.48 eV wide at half its height in the cold, and 0.51 eV at 300 K. The two states' parabolas cross 1.8 eV up, which is the classical barrier to capture without light. Any error in HSE06's gap passes into these energies.", "The levels on the other sites are only for information, and are from r²SCAN's energies in the first supercell, counted from HSE06's valence-band top. On Si1 it costs 0.02 eV less in mid-gap, and has (0/−1) at 0.18 eV, though not all of that is settled. On Si3 it costs 0.04 eV more in mid-gap, and has (0/−1) at 0.60 eV.", "In GaN, two holes that spread as far over their neighbours as this one still came out about 0.2 eV too deep in the larger supercell. Only the nearest neighbours are listed, so longer bonds may be left out. An element's sites are numbered in the order in which the structure lists them. HSE06 often makes so wide a gap too narrow, by a few tenths of an eV or, in the widest, by over 2 eV, so levels may lie further from one edge or both than is given, and one just inside the true gap may be missed. The edges' error also passes into the formation energies of charged states, and of those with a shallow or localised carrier.", "The remaining notes are on the crystal's structure and ground state.", "One structure of this formula that might lie lower, SiC (a second form in space group R3m, with 98 atoms in its primitive cell), went uncalculated, so the energy above the hull may be too low."]}, "run_times": {"this_property": ["Our DFT code, r²SCAN single point (12 atoms, 128 k-points): 3 s on 4 vCPUs (AMD EPYC).", "Our DFT code, HSE06 single point (12 atoms, 128 k-points): 12 s on 16 vCPUs (AMD EPYC).", "Our DFT code, r²SCAN single point with band energies (12 atoms, 200 k-points, bands at 4 k-points): 6 s on 4 vCPUs (AMD EPYC).", "Our DFT code, r²SCAN DFPT Γ-point phonons, permittivity and Born charges with their ground state (12 atoms, 128 k-points, 128-point k-mesh for the density and further k-points of its own for the field's response): 23 s on 16 vCPUs (AMD EPYC).", "pydefect, finite-size charge corrections, 36 runs: 1 to 11 s each on 4 vCPUs, summing to 2.0 min.", "Its runs, timed or not, include those on the perfect crystal, and any on an element, but not those behind its hull of competing phases."]}}